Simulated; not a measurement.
{"formula": "La5Ti5O17", "space_group": "Pnnm", "property": "electric field gradients and quadrupole couplings", "method": {"name": "r²SCAN+U (U = 1.4 eV on Ti)", "program": "dft", "known_error": "In our tests on 74 crystals, none a known magnet or with a U, 83 quadrupole couplings lay typically 10% from the measured ones, but small ones can be far off, and in four salts with nearly degenerate d orbitals Fe's Mössbauer splittings were mostly 1.6 to 3 times too large."}, "notes": ["The gradients are for atoms at rest. Vzz is the tensor's principal value of largest size. A coupling is the size of eQVzz/h, for the isotope's tabulated quadrupole moment Q (Stone, IAEA, INDC(NDS)-0833, 2021). A site's number counts its element's sites in the structure's order.", "The gradients are those of the magnetic state, whose order, uneven filling of the orbitals or slight distortion can give a site a gradient or an asymmetry that the structure's symmetry forbids. Where it makes a site's atoms differ, the largest is given. An NQR line leaves out the hyperfine field of that order, which would split it.", "The remaining notes are on the crystal's structure and ground state.", "The crystal's relaxation began in space group Pmn2_1 with 54 atoms in the primitive cell, and ended within 0.03 Å of the higher symmetry of space group Pnnm.", "Another structure of this formula, in space group P2_1/c, lies 7 meV per atom below the crystal.", "r²SCAN+U can choose the wrong magnetic order, or give one to a crystal that really has none."], "caution": "Some of these results are doubtful; see the notes after them.", "structure": {"cell": {"a": 5.519, "b": 31.308, "c": 3.958}, "sites": [["La", "2a", 0, 0, 0], ["La", "4g", 0.077, 0.2127, 0], ["La", "4g", 0.4844, 0.0926, 0], ["Ti", "2c", 0, 0.5, 0], ["Ti", "4g", 0.0393, 0.3222, 0], ["Ti", "4g", 0.4967, 0.5918, 0], ["O", "2d", 0, 0.5, 0.5], ["O", "4g", 0.0069, 0.9168, 0], ["O", "4g", 0.1802, 0.7242, 0], ["O", "4g", 0.1926, 0.3792, 0], ["O", "4g", 0.2068, 0.5511, 0], ["O", "4g", 0.2846, 0.6371, 0], ["O", "4g", 0.2943, 0.4656, 0], ["O", "4g", 0.3052, 0.2883, 0], ["O", "4g", 0.4953, 0.8282, 0]], "relaxed_in": "r²SCAN+U (U = 1.4 eV on Ti)", "starting_structure": "a calculated one from the Materials Project"}, "values": {"sites": {"La1": {"Vzz_1e21_V_per_m2": 18.8, "asymmetry": 0.06, "Vzz_axis": "at 81° to its shortest bond (to O)", "isotope": "139La", "quadrupole_coupling_size_MHz": 93.5, "highest_NQR_line_MHz": 20.0}, "La2": {"Vzz_1e21_V_per_m2": 24.4, "asymmetry": 0.39, "Vzz_axis": "towards a neighbouring O", "isotope": "139La", "quadrupole_coupling_size_MHz": 122, "highest_NQR_line_MHz": 25.6}, "La3": {"Vzz_1e21_V_per_m2": 16.9, "asymmetry": 0.36, "Vzz_axis": "at 81° to its shortest bond (to O)", "isotope": "139La", "quadrupole_coupling_size_MHz": 84.0, "highest_NQR_line_MHz": 17.8}, "Ti1": {"Vzz_1e21_V_per_m2": -1.13, "asymmetry": 0.38, "isotope": "49Ti", "quadrupole_coupling_size_MHz": 6.77, "highest_NQR_line_MHz": 1.43}, "Ti2": {"Vzz_1e21_V_per_m2": -3.27, "asymmetry": 0.34, "isotope": "49Ti", "quadrupole_coupling_size_MHz": 19.5, "highest_NQR_line_MHz": 4.13}, "Ti3": {"Vzz_1e21_V_per_m2": 2.74, "asymmetry": 0.66, "isotope": "49Ti", "quadrupole_coupling_size_MHz": 16.4, "highest_NQR_line_MHz": 3.34}, "O1": {"Vzz_1e21_V_per_m2": 0.52, "asymmetry": 0.94, "isotope": "17O", "quadrupole_coupling_size_MHz": 0.32, "highest_NQR_line_MHz": 0.086}, "O2": {"Vzz_1e21_V_per_m2": -1.8, "asymmetry": 0.29, "isotope": "17O", "quadrupole_coupling_size_MHz": 1.11, "highest_NQR_line_MHz": 0.328}, "O3": {"Vzz_1e21_V_per_m2": 0.76, "asymmetry": 0.23, "isotope": "17O", "quadrupole_coupling_size_MHz": 0.471, "highest_NQR_line_MHz": 0.14}, "O4": {"Vzz_1e21_V_per_m2": 1.48, "asymmetry": 0.69, "isotope": "17O", "quadrupole_coupling_size_MHz": 0.917, "highest_NQR_line_MHz": 0.255}, "O5": {"Vzz_1e21_V_per_m2": 1.13, "asymmetry": 0.66, "isotope": "17O", "quadrupole_coupling_size_MHz": 0.702, "highest_NQR_line_MHz": 0.196}, "O6": {"Vzz_1e21_V_per_m2": -0.4, "asymmetry": 0.8, "isotope": "17O", "quadrupole_coupling_size_MHz": 0.247, "highest_NQR_line_MHz": 0.067}, "O7": {"Vzz_1e21_V_per_m2": 1.07, "asymmetry": 0.24, "isotope": "17O", "quadrupole_coupling_size_MHz": 0.665, "highest_NQR_line_MHz": 0.197}, "O8": {"Vzz_1e21_V_per_m2": 0.68, "asymmetry": 0.18, "isotope": "17O", "quadrupole_coupling_size_MHz": 0.418, "highest_NQR_line_MHz": 0.125}, "O9": {"Vzz_1e21_V_per_m2": 2.27, "asymmetry": 0.43, "isotope": "17O", "quadrupole_coupling_size_MHz": 1.4, "highest_NQR_line_MHz": 0.408}}}, "ground_state": {"method": "r²SCAN+U", "program": "dft", "energy_above_hull_meV_per_atom": 9, "magnetic_order": "ferromagnetic", "kind_of_order_is_decided_in_this_method": false}, "notes_on_the_results": {"notes": ["At Ti1, Ti2, Ti3, O1, O2, O3, O4, O5, O6, O7, O8 and O9, a coarser mesh of k-points may change the gradient by up to a quarter, or by 0.04 × 10²¹ V/m² where it is small.", "Where the asymmetry is near 1, Vzz's sign and axis say little.", "The remaining notes are on the crystal's structure and ground state.", "The magnetic order is undecided, since the lowest states are too close to rank with confidence.", "The electrons with a U may settle in several states, and this is the lowest that a search found in this cell.", "The ground state's Fermi level lies about 0.9 eV above a gap of about 2.6 eV, with 2 electrons between them for every 54 atoms.", "The crystal comes out as a metal with its U, which suits insulators: a U favours moments, and an order of charges or orbitals that would open a gap can be missed."]}, "run_times": {"this_property": ["r²SCAN+U single point with electric field gradients, 2 runs (54 atoms, spin-polarised): 6.5 min (80 k-points) and 10 min (140 k-points) on 16 vCPUs (AMD EPYC)."]}}